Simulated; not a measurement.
{"formula": "RbLi3Cd4F12", "space_group": "Im-3", "property": "band gap", "method": {"name": "HSE06, without phonons or spin–orbit coupling, but for the values that name the coupling", "program": "dft"}, "structure": {"cell": {"a": 8.139}, "sites": [["Rb", "2a", 0, 0, 0], ["Li", "6b", 0, 0.5, 0.5], ["Cd", "8c", 0.25, 0.25, 0.25], ["F", "24g", 0, 0.1656, 0.3233]], "relaxed_in": "r²SCAN", "starting_structure": "a calculated one from the Alexandria database"}, "values": {"band_gap_eV": 5.63, "gap_type": "indirect", "valence_top_at": "H", "conduction_bottom_at": "Γ", "least_direct_gap_eV": 5.72, "least_direct_gap_at": "Γ", "band_gap_with_spin_orbit_eV": 5.62}, "ground_state": {"method": "r²SCAN", "program": "dft", "energy_above_hull_meV_per_atom": 72, "band_gap_eV": 4.28, "magnetic_order": "none"}, "notes_on_the_results": {"notes": ["The gap with spin–orbit coupling is HSE06's, less the 0.01 eV that the coupling takes from the gap in r²SCAN on this structure."], "on_the_method": {"known_error": "In our tests on ten ionic halides to which it gave 4 to 6 eV, HSE06 was 1.1 to 2.6 eV narrower than the measured band gap."}}, "run_times": {"this_property": ["HSE06 single point with band energies (20 atoms, 3×3×3 k-mesh, bands at 2 k-points): 22 s on 16 vCPUs (Intel Xeon).", "r²SCAN+SOC single point with band energies (20 atoms, 32 k-points, with a search for the band edges over many further k-points): 19 s on 16 vCPUs (Intel Xeon).", "Together these used 11 vCPU-minutes.", "Of these, the runs added for a study of the band edges with spin–orbit coupling (methods run: r²SCAN+SOC) used 5.1 vCPU-minutes.", "A calculation may also rest on runs that weren't added for it."]}}